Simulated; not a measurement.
{"material": "amorphous Si₆₃Al₁₆B₁₄Zr₇ oxide", "family": "silicate glasses and oxynitrides", "design": {"base": "Si", "second": "B", "second_percent": 14, "third": "Al", "third_percent": 16, "fourth": "Zr", "fourth_percent": 7, "nitrogen": 0}, "nominal_atomic_percent": {"Al": 5.61, "B": 4.91, "O": 64.91, "Si": 22.11, "Zr": 2.46}, "method": "The learned potential PET-MAD-S 1.6 cooled 6 melts of about 99 atoms (starting temperature 4000 to 4500 K) at 110 to 120 K/ps, with its pressure corrected to DFT's, to 45% of their starting temperature, and then to 300 K in a few ps. r²SCAN+rVV10 then relaxed each glass's atoms and volume at 0 K. Springs kept the hot anions from pairing. So fast a quench leaves more disorder than a real glass has, and the composition may really crystallise or unmix. VASP then calculated the cells in r²SCAN+rVV10 at one k-point, without spin. A learned potential proposes how the ions follow a strain or a field, and directions in which it slides are pinned. That can leave one cell's modulus a fifth too high. The moduli are Voigt's averages, an upper bound. Neighbours are counted within 1.32 times the cation's usual distance to its three nearest anions, and their means are over the cations. The mean bond length averages each kind of bond's median. The formation energy is from the elements' crystals and molecules, with no correction. The electrons' responses are plain r²SCAN's. The spectrum is of independent electrons on a finer mesh, with the empty bands raised by HSE06's shift. Tauc's line is fitted where α is 30,000 to 100,000 per cm, and no gap is given where it ends well below the cells' lowest transitions. The index is at 633 nm, from ε∞ in a finite field, with that spectrum's dispersion.", "check_against_measurements": {"summary": "Against measurements on dense films and bulk glasses of oxides and oxynitrides, this method's mean error, and its root-mean-square error in a change, were: density 1% low and 5% (45 cases); Young's modulus 18% low and 21% (29 cases); index 1% high and 3% (34 cases); dielectric constant κ 3% low and 37% (76 cases); Tauc gap 13% low and 23% (31 cases, and 1 with no value). Over amorphous materials of all sorts, they were 1% high and 2% for 50 bond lengths, and 1% high and 13% for 53 coordination numbers. No formation energy or thermal conductivity was compared.", "properties": {"density": {"bar": "met", "least_change_taken_as_resolved": "12%"}, "Young's modulus": {"bar": "missed, with an error in a change of 21% (23% among films), against a bar of 11% and 64% for predicting no change", "least_change_taken_as_resolved": "26%"}, "refractive index": {"bar": "missed, with an error in a change of 4.1% among films, against a bar of 3.5% and 19% for predicting no change", "least_change_taken_as_resolved": "7%"}, "dielectric constant κ": {"bar": "missed, with an error in a change of 37% (45% among films), against a bar of 15% and 90% for predicting no change", "least_change_taken_as_resolved": "57%"}, "Tauc gap": {"bar": "missed, with an error in a change of 23%, against a bar of 9% and 39% for predicting no change", "least_change_taken_as_resolved": "26%"}, "mean bond length": {"bar": "missed, with an error in a change of 2.7% among films, against a bar of 2% and 22% for predicting no change", "least_change_taken_as_resolved": "4%"}, "mean coordination number": {"bar": "missed, with an error in a change of 13% (15% among films), against a bar of 10% and 69% for predicting no change", "least_change_taken_as_resolved": "17%"}}}, "density_g_per_cm3": {"mean": 2.399, "standard_error": 0.056, "cells": 6}, "youngs_modulus_gpa": {"mean": 56.198, "standard_error": 3.72, "cells": 6}, "refractive_index": {"mean": 1.517, "standard_error": 0.018, "cells": 4}, "static_dielectric_constant": {"mean": 4.533, "standard_error": 0.213, "cells": 4}, "tauc_gap_ev": {"mean": 6.17, "standard_error": 0.443, "cells": 4}, "mean_coordination": {"mean": 3.923, "standard_error": 0.015, "cells": 6}, "mean_bond_length_angstrom": {"mean": 1.647, "standard_error": 0.004, "cells": 6}, "formation_energy_ev_per_atom": {"mean": -2.97, "standard_error": 0.007, "cells": 6}, "neighbours": {"Al": {"O": {"number": 4.03, "median_distance_angstrom": 1.752}}, "B": {"O": {"number": 2.966, "median_distance_angstrom": 1.369}}, "O": {"Al": {"number": 0.344, "median_distance_angstrom": 1.752}, "B": {"number": 0.222, "median_distance_angstrom": 1.369}, "Si": {"number": 1.362, "median_distance_angstrom": 1.618}, "Zr": {"number": 0.191, "median_distance_angstrom": 1.986}}, "Si": {"O": {"number": 3.992, "median_distance_angstrom": 1.618}}, "Zr": {"O": {"number": 4.933, "median_distance_angstrom": 1.986}}}, "spectrum": {"note": "Near and below the gap it includes the defect states that so fast a quench leaves.", "photon_energy_ev": [5.2, 5.7, 6.2, 6.7, 7.2, 7.7, 8.2, 8.7, 9.2], "epsilon_2": [0.0, 0.002, 0.011, 0.102, 0.363, 0.518, 0.583, 0.711, 0.913]}, "notes_on_the_results": {"remarks": ["HSE06's highest filled and lowest empty levels at Γ, which may be a defect's, lie 5.65, 5.50, 5.41, 6.39 eV apart in the cells. It puts the six levels on each side of the gap 1.24 eV further apart, on average, than r²SCAN does.", "Tauc's line is fitted to the cells' mean r²SCAN spectrum of independent electrons, raised by that much, where α is 30,000 to 100,000 cm⁻¹. α first reaches 10,000 cm⁻¹ at 6.50 eV and 100,000 cm⁻¹ at 7.50 eV.", "The cells' own indices are 1.568, 1.489, 1.492, 1.520, and those cells' mean density is 2.400 g/cm³."]}, "run_times": ["melt and quench on the learned potential PET-MAD-S 1.6, 6 runs (97 to 102 atoms): 7,619 to 7,950 s each on 4 vCPUs (AMD EPYC).", "r²SCAN+rVV10 relaxation in VASP, 6 runs (97 to 102 atoms): 229 to 968 s each on 16 vCPUs (AMD EPYC, Intel Xeon).", "r²SCAN response to a field in VASP, 4 runs (97 to 102 atoms): 811 to 1,867 s each on 16 vCPUs (AMD EPYC, Intel Xeon).", "r²SCAN response to a field in VASP (again, by damped steps, as the Born charges had missed their sum rule), 4 runs (97 to 102 atoms): 2,405 to 2,876 s each on 16 vCPUs (AMD EPYC).", "r²SCAN+rVV10 force constants in VASP, 4 runs (97 to 102 atoms): 433 to 682 s each on 16 vCPUs (AMD EPYC).", "r²SCAN+rVV10 elastic constants in VASP, 6 runs (97 to 102 atoms): 586 to 856 s each on 16 vCPUs (Intel Xeon).", "HSE06 levels in VASP, 4 runs (97 to 102 atoms): 100 to 136 s each on 16 vCPUs (Intel Xeon).", "r²SCAN optical spectrum in VASP, 4 runs (97 to 102 atoms): 393 to 449 s each on 16 vCPUs (AMD EPYC, Intel Xeon)."]}